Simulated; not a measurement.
{"formula": "AgAl3As2Se2", "space_group": "P-4m2", "property": "point defect", "of": {"defect": "Se vacancy"}, "method": {"name": "HSE06 supercell at one k-point, with the atoms held where r²SCAN left them after a search in PBEsol, and corrected for its size", "program": "VASP 6.6.1, with our DFT code for the band gap and the permittivities, and pydefect 0.10.1 for the correction", "known_error": "Seven anion vacancies' levels were 0.5 eV from measured ones on average."}, "notes": ["Charges from +2 to −2 were calculated, in a supercell of 64 atoms whose images lie 11.3 Å apart. There, at one mean-value k-point, away from Γ, VASP relaxed 14 defect structures with PBEsol, and then, with r²SCAN, the best at each charge that the defect held. A relaxation stops, often at its first step in the second functional, once it is predicted to gain under 4 meV more in the first or 8 meV in the second, and that gain is counted. One that runs out of steps may have up to 50 meV left. The size correction (after Kumagai and Oba) uses a static permittivity of 8.9 to 9.4 by axis.", "Only the nearest neighbours are listed, so longer bonds may be left out.", "The remaining notes are on the crystal's structure and ground state.", "r²SCAN puts Cu's and Ag's filled d levels too high, so such a compound's gap is typically 0.6 to 1.1 eV too narrow, and can close."], "caution": "Some of these results are doubtful; see the notes after them.", "values": {"host_band_gap_eV": 2.06, "stable_charges": [2, 0, -1, -2], "transition_levels": [{"charges": "+2/0", "above_valence_band_eV": 0.31, "below_conduction_band_eV": 1.75}, {"charges": "0/-1", "above_valence_band_eV": 1.19, "below_conduction_band_eV": 0.87}, {"charges": "-1/-2", "above_valence_band_eV": 1.81, "below_conduction_band_eV": 0.25}]}, "structure": {"cell": {"a": 3.989, "c": 11.963}, "sites": [["Ag", "1a", 0, 0, 0], ["Al", "1d", 0, 0, 0.5], ["Al", "2f", 0.5, 0.5, 0.2622], ["As", "2g", 0, 0.5, 0.3806], ["Se", "2g", 0, 0.5, 0.8536]], "relaxed_in": "r²SCAN", "starting_structure": "a calculated one, made by putting other elements into a structure from the Materials Project or the Crystallography Open Database and relaxing it with the learned potential PET-OMat"}, "ground_state": {"method": "r²SCAN", "program": "our DFT code", "energy_above_hull_meV_per_atom": 18, "magnetic_order": "none"}, "notes_on_the_results": {"notes": ["VASP then ran HSE06 on five of the defect's structures and on the perfect cell, with the atoms held. Those are the states that were stable in r²SCAN or might become so, and the hybrid hasn't tested any other charge. The valence-band top is the perfect cell's highest level, moved by r²SCAN's step from its k-point to the true top, and the gap of 2.1 eV is HSE06's by our DFT code.", "As the Fermi level rises through the gap, the defect's charge goes from +2 to 0, then −1, then −2. (+2/0) lies 0.31 eV above the valence-band top and 1.75 eV below the conduction-band bottom. It takes more than one electron at once (negative U), and there the charge +1 lies 0.93 eV higher. (0/−1) lies 1.19 eV above the valence-band top and 0.87 eV below the conduction-band bottom. (−1/−2) lies 1.81 eV above the valence-band top and 0.25 eV below the conduction-band bottom.", "Counting from the valence-band top, the study from r²SCAN's energies, in the same gap, has (+2/0) at 0.14 eV; (0/−1) at 1.17 eV; (−1/−2) at 1.84 eV.", "At a charge of +2, its 2 nearest Al (at first 2.43 Å away) move about 0.65 Å outwards, and its 2 nearest Ag (at first 2.65 Å away) move about 0.75 Å outwards. At a charge of 0, one Ag atom nearby moves 1.9 Å towards the site, and then has 1 Se at 2.59 Å, 1 Ag at 2.62 Å and 2 Al at 2.75 Å, while one other Ag atom moves 1.9 Å towards the site. At a charge of −1, with one unpaired electron and 63% of the atoms' spin on two Al and two Ag, one Ag atom nearby moves 1.8 Å towards the site, and then has 1 Ag at 2.58 Å, 1 Se at 2.59 Å and 2 Al at 2.73 Å, while one other Ag atom moves 1.8 Å towards the site. At a charge of −2, one Ag atom nearby moves 1.7 Å towards the site, and then has 1 Ag at 2.56 Å, 1 Se at 2.59 Å and 2 Al at 2.68 Å, while one other Ag atom moves 1.7 Å towards the site.", "That near the conduction-band bottom, and at so high a charge, (−1/−2) may not lie in the gap at all, given the error of the correction for the cell's size."]}, "run_times": {"this_property": ["Our DFT code, r²SCAN single point (8 atoms, 50 k-points): 8 s on 4 vCPUs (AMD EPYC).", "Our DFT code, HSE06 single point with band energies (8 atoms, 50 k-points, bands at 2 k-points): 29 s on 16 vCPUs (AMD EPYC).", "Our DFT code, r²SCAN single point with band energies (8 atoms, 150 k-points, bands at 4 k-points): 11 s on 4 vCPUs (AMD EPYC).", "Our DFT code, r²SCAN DFPT Γ-point phonons, permittivity and Born charges with their ground state (8 atoms, 100 k-points, further k-points of its own for the field's response): 30 s on 16 vCPUs (AMD EPYC).", "pydefect, finite-size charge corrections, 19 runs: 2 to 3 s each on 4 vCPUs (AMD EPYC), summing to 50 s.", "Its runs, timed or not, include those on the perfect crystal, and the semilocal search for the defect's structures."]}}